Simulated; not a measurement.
{"formula": "HfTa2Co9", "space_group": "R-3m", "property": "electric field gradients and quadrupole couplings", "method": {"name": "r²SCAN", "program": "dft", "known_error": "In our tests on 74 crystals, none a known magnet or with a U, 83 quadrupole couplings lay typically 10% from the measured ones, but small ones can be far off, and in four salts with nearly degenerate d orbitals Fe's Mössbauer splittings were mostly 1.6 to 3 times too large."}, "notes": ["The gradients are for atoms at rest. Vzz is the tensor's principal value of largest size. A coupling is the size of eQVzz/h, for the isotope's tabulated quadrupole moment Q (Stone, IAEA, INDC(NDS)-0833, 2021). A site's number counts its element's sites in the structure's order.", "Spin–orbit coupling is left out, which can move the gradients at and beside Hf and Ta. In our tests it moved some heavy elements' by next to nothing, and Bi's in Bi₂Se₃ by over half.", "The gradients are those of the magnetic state, whose order, uneven filling of the orbitals or slight distortion can give a site a gradient or an asymmetry that the structure's symmetry forbids. Where it makes a site's atoms differ, the largest is given. An NQR line leaves out the hyperfine field of that order, which would split it.", "The remaining notes are on the crystal's structure and ground state.", "r²SCAN puts the magnetic metals Cr, Fe and Co too low in energy beside many of their compounds, so one that has been made can seem unstable, most of all where that element is among its competing phases.", "r²SCAN can give a metal moments that are too large, or that the real one lacks, and can choose the wrong order."], "caution": "Some of these results are doubtful; see the notes after them.", "structure": {"cell": {"a": 4.742, "c": 23.462}, "sites": [["Hf", "3a", 0, 0, 0], ["Ta", "6c", 0, 0, 0.1428], ["Co", "3b", 0, 0, 0.5], ["Co", "6c", 0, 0, 0.333], ["Co", "18h", 0.1659, 0.8341, 0.249]], "relaxed_in": "r²SCAN", "starting_structure": "a calculated one from the Alexandria database"}, "values": {"sites": {"Hf": {"Vzz_1e21_V_per_m2": 17.7, "asymmetry": 0.0, "isotope": "177Hf", "quadrupole_coupling_size_MHz": 1444, "highest_NQR_line_MHz": 310}, "Ta": {"Vzz_1e21_V_per_m2": 14.5, "asymmetry": 0.0, "isotope": "181Ta", "quadrupole_coupling_size_MHz": 1108, "highest_NQR_line_MHz": 238}, "Co1": {"Vzz_1e21_V_per_m2": -4.48, "asymmetry": 0.0, "Vzz_axis": "along c", "isotope": "59Co", "quadrupole_coupling_size_MHz": 45.5, "highest_NQR_line_MHz": 9.76}, "Co2": {"Vzz_1e21_V_per_m2": -2.54, "asymmetry": 0.0, "Vzz_axis": "along c", "isotope": "59Co", "quadrupole_coupling_size_MHz": 25.8, "highest_NQR_line_MHz": 5.52}, "Co3": {"Vzz_1e21_V_per_m2": -5.23, "asymmetry": 0.6, "Vzz_axis": "at 31° to its shortest bond (to Co)", "isotope": "59Co", "quadrupole_coupling_size_MHz": 53.2, "highest_NQR_line_MHz": 11.0}}}, "ground_state": {"method": "r²SCAN", "program": "dft", "energy_above_hull_meV_per_atom": 63, "magnetic_order": "ferromagnetic"}, "notes_on_the_results": {"notes": ["By Löwdin's projections, Co1's d orbitals hold 7.74 electrons, and dxy + dx²−y² − (dxz + dyz)/2 − dz² is −0.03, with z along the axis of Vzz; Co2's d orbitals hold 7.78 electrons, and dxy + dx²−y² − (dxz + dyz)/2 − dz² is +0.07, with z along the axis of Vzz; Co3's d orbitals hold 7.76 electrons, and dxy + dx²−y² − (dxz + dyz)/2 − dz² is −0.05, with z along the axis of Vzz. These counts move charge from anions to cations, so they compare only between sites with like neighbours, and to about 0.03 electron. A positive imbalance makes Vzz more positive, but uneven p orbitals, which aren't counted, often outweigh it.", "At Hf and Ta, a coarser mesh of k-points may change the gradient by up to a quarter, or by 0.04 × 10²¹ V/m² where it is small."]}, "run_times": {"this_property": ["r²SCAN single point with electric field gradients, 2 runs (12 atoms, spin-polarised): 95 s (784 k-points) and 2.1 min (1,323 k-points) on 16 vCPUs (Intel Xeon).", "r²SCAN single point (12 atoms, 784 k-points, spin-polarised): 82 s on 16 vCPUs (Intel Xeon).", "Together these used 82 vCPU-minutes."]}}